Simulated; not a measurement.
{"title": "Diffusion of B through CuAl₂, as an interstitial", "series": ["B in intermetallic compounds, between the sites", "Light impurities in CuAl₂, between the sites"], "method": "Plane-wave PAW DFT in VASP 6.6.1, in a neutral periodic cell of the ideal crystal, of fixed size, with no spin–orbit coupling. The supercells have no spin, though PBEsol tested the guest's main structures for a moment. The learned potentials PET-MAD-S 1.6 and PET-OMat-S 1.0 proposed structures and shaped the optimiser's steps, and give none of the values. r²SCAN relaxed them with quicker settings: a coarse 2×2×2 k-mesh, a smearing of 0.2 eV, a cutoff of 400 eV, and softer PAW datasets, some with fewer semicore shells. Those also gave the guest's force constants, by central differences with the host held still. Its final energies are single points at 500 eV, with the recommended or harder datasets, on a 5×5×5 mesh in the coarse mesh's density (Harris's energy), extrapolated from a smearing of 0.1 eV to none. For those each structure was given any symmetry that it had within 0.1 Å, and stretched to those datasets' lattice, which was relaxed at 800 eV. r²SCAN+rVV10, PBEsol and RPBE gave single points at those structures on the coarse mesh, stretched to each one's own lattice (for r²SCAN+rVV10 only to first order, by the pressure), and take r²SCAN's correction for the mesh and its force constants. Each relaxed its own gases and elements.", "search": "Between them the potentials found 12 forms and tried 106 paths. r²SCAN's runs on those that could matter numbered 18 for single points, 1 for relaxations and 3 for searches for saddles. Each new saddle that converged was followed down to its ends. Twenty random cases were searched again, harder and from another seed but with the same potentials. They gave no path that was over 0.02 eV (1%) lower. The guest may push out a host atom that stays near, but the crystal has no other defect. In a real film, grain boundaries are often much faster than the lattice.", "definitions": "A migration barrier is the highest saddle of the lowest path found on which the guest can travel without end in those directions, over its lowest form. Directions are on the conventional cell's three axes. The diffusivity is a lone interstitial's, from harmonic transition-state theory for each hop found, summed over the crystal's network of them. It counts only the guest's own vibrations, and leaves out the host's, tunnelling, recrossing, expansion, melting and changes of phase. The theory fails where a barrier is under a few kT, and an error of 0.1 eV is 0.75 decades at 400 °C. The activation energy and D₀ are those of the tangent to ln D against 1/kT. The permeability is the interstitials' steady flux times a film's thickness, with 1 bar of each named gas on one side and no guest on the other. It assumes a dilute solution, surfaces in equilibrium with the gases, and that no compound of the guest forms, so under a reactive gas it's only a coefficient, to be scaled down to the guest's real activity. A relaxation volume is the defect's swelling of the crystal at a fixed shape: the rise in the cell's pressure times its volume, over the bulk modulus for an even scaling of the perfect crystal. A free crystal's can differ much where the crystal is anisotropic or its atoms shift under pressure, and a small one even in sign. The strain energy is roughly what the even swelling would release, and hasn't been taken off.", "known_errors": "The main method was set against measurements of B, C, N or O in compounds: 1 of its activation energies was off by 8% (0.17 eV too high). That had too few cases for a verdict. Any other quantity here is unchecked. In tests, a still finer mesh moved barriers by up to 0.04 eV (3%) in eight cases, harder datasets at 600 eV by up to 0.01 eV (1%) in six, and a self-consistent density by as much in five. The fine mesh's own correction can be 0.2 eV (about 10%), so the path that the coarse one chose may not be quite the lowest. The cell's size wasn't tested. Relaxation volumes come from the coarse mesh, and were up to 12% off for five interstitials, and probably about 20% for copper's vacancy, though one doubtful test gave 50%. A hop that seemed to lie well under the highest had only one single point, which can miss its top.", "host": {"name": "CuAl₂", "structure": "the θ phase", "space_group": "I4/mcm (140)", "r²SCAN lattice constants, Å": [5.994, 5.994, 4.793], "r²SCAN bulk modulus, under a uniform stretch with no relaxation, GPa": 113, "supercell": "96 sites, about 12 Å or more from their images", "formation energy, eV per atom": {"r²SCAN": -0.16, "r²SCAN+rVV10": -0.15, "PBEsol": -0.17, "RPBE": -0.15}, "r²SCAN mean Bader charges, e": {"Cu": -2.06, "Al": 1.03}}, "traps": "In r²SCAN, the Al vacancy binds this guest by 0.55 eV. In r²SCAN, the Cu vacancy binds this guest by 0.65 eV. Such traps lower the effective diffusivity, but not the steady permeation by interstitials.", "values": {"migration barrier along [0 0 1], eV": {"static": {"r²SCAN": 0.31, "r²SCAN+rVV10": 0.31, "PBEsol": 0.29, "RPBE": 0.28}, "with zero-point energies": {"r²SCAN": 0.28, "r²SCAN+rVV10": 0.28, "PBEsol": 0.27, "RPBE": 0.25}}, "migration barrier in all three dimensions, eV": {"static": {"r²SCAN": 1.76, "r²SCAN+rVV10": 1.78, "PBEsol": 1.61, "RPBE": 1.48}, "with zero-point energies": {"r²SCAN": 1.74, "r²SCAN+rVV10": 1.76, "PBEsol": 1.58, "RPBE": 1.46}}, "agreement": "r²SCAN, r²SCAN+rVV10, PBEsol and RPBE put the lowest static barrier from 0.28 to 0.31 eV, a spread of 10% of r²SCAN's value.", "diffusivity in the fastest direction": {"direction, in r²SCAN at 400 °C": "along [0 0 1]", "log₁₀ D, with D in m²/s": {"100 °C": {"r²SCAN": -10.9, "r²SCAN+rVV10": -10.9, "PBEsol": -10.7, "RPBE": -10.4}, "400 °C": {"r²SCAN": -9.1, "r²SCAN+rVV10": -9.1, "PBEsol": -9.0, "RPBE": -8.8}, "800 °C": {"r²SCAN": -8.2, "r²SCAN+rVV10": -8.2, "PBEsol": -8.2, "RPBE": -8.1}}, "activation energy at 400 °C, eV": {"r²SCAN": 0.3, "r²SCAN+rVV10": 0.3, "PBEsol": 0.29, "RPBE": 0.27}, "log₁₀ D₀ at 400 °C, with D₀ in m²/s": {"r²SCAN": -6.8, "r²SCAN+rVV10": -6.8, "PBEsol": -6.8, "RPBE": -6.8}}, "diffusivity in the slowest direction": {"direction, in r²SCAN at 400 °C": "within the (0 0 1) plane", "log₁₀ D, with D in m²/s": {"100 °C": {"r²SCAN": -30.1, "r²SCAN+rVV10": -30.3, "PBEsol": -28.0, "RPBE": -26.4}, "400 °C": {"r²SCAN": -19.5, "r²SCAN+rVV10": -19.6, "PBEsol": -18.4, "RPBE": -17.5}, "800 °C": {"r²SCAN": -14.6, "r²SCAN+rVV10": -14.7, "PBEsol": -13.9, "RPBE": -13.3}}, "activation energy at 400 °C, eV": {"r²SCAN": 1.76, "r²SCAN+rVV10": 1.77, "PBEsol": 1.6, "RPBE": 1.48}, "log₁₀ D₀ at 400 °C, with D₀ in m²/s": {"r²SCAN": -6.4, "r²SCAN+rVV10": -6.4, "PBEsol": -6.4, "RPBE": -6.4}}, "log₁₀ of the permeability in the fastest direction, in atoms m⁻¹ s⁻¹": {"under B₂H₆ and H₂": {"100 °C": {"r²SCAN": 9.4, "r²SCAN+rVV10": 10.6, "PBEsol": 10.0, "RPBE": 11.2}, "400 °C": {"r²SCAN": 17.5, "r²SCAN+rVV10": 18.1, "PBEsol": 17.8, "RPBE": 18.4}, "800 °C": {"r²SCAN": 21.3, "r²SCAN+rVV10": 21.7, "PBEsol": 21.5, "RPBE": 21.9}}}}, "the lowest form, in r²SCAN": {"form": "The guest lies 1.42 Å from the nearest site, which is one of Al.", "guest's nearest atoms' distances, Å": {"Al": [2.0, 2.11, 2.11, 2.31, 2.38], "Cu": [2.34, 2.34]}, "guest's Bader charge, e": -2.66, "guest's Bader volume, Å³": 18.6, "quanta of the guest's vibrations, meV": [45, 55, 93], "relaxation volume, Å³": 8.0, "strain energy of the fixed cell, eV": 0.02, "atoms around the guest (x y z from it, Å)": "Al 0.50 -0.50 1.87; Al -1.62 -0.42 -1.27; Al 0.42 1.62 -1.27; Al -1.38 1.38 1.22; Cu 2.27 0.54 0.14; Cu -0.54 -2.27 0.14; Al 1.47 -1.47 -1.14; Al 1.53 2.64 1.35; Al -2.64 -1.53 1.35; Cu 2.46 0.56 -2.32; Cu -0.56 -2.46 -2.32"}, "the highest saddle for travel along [0 0 1], in r²SCAN": {"on a hop in which": "the guest moves 1.24 Å", "form": "The guest lies 1.73 Å from the nearest site, which is one of Al.", "guest's nearest atoms' distances, Å": {"Al": [2.11, 2.11, 2.14, 2.15], "Cu": [2.22, 2.22]}, "guest's Bader charge, e": -2.31, "guest's Bader volume, Å³": 17.2, "quanta of the guest's vibrations across the path, meV": [62, 76], "relaxation volume, Å³": 8.5, "strain energy of the fixed cell, eV": 0.02, "atoms around the guest (x y z from it, Å)": "Al 2.01 -0.06 0.63; Al -0.06 2.01 0.63; Al -1.44 -1.44 0.67; Al 0.00 0.00 -2.15; Cu -1.97 0.80 -0.64; Cu 0.80 -1.97 -0.64; Cu 0.85 -2.10 1.76; Cu -2.10 0.85 1.76; Al -0.04 -0.04 3.02; Al 1.91 1.91 -1.88"}, "the highest saddle for travel in all three dimensions, in r²SCAN": {"on a hop in which": "the guest moves 2.15 Å", "form": "The guest lies 1.43 Å from the nearest site, which is one of Al.", "guest's nearest atoms' distances, Å": {"Al": [2.03, 2.03], "Cu": [2.06, 2.06]}, "guest's Bader charge, e": -1.51, "guest's Bader volume, Å³": 14.6, "quanta of the guest's vibrations across the path, meV": [62, 90], "relaxation volume, Å³": 12.7, "strain energy of the fixed cell, eV": 0.04, "atoms around the guest (x y z from it, Å)": "Al -0.79 0.79 1.70; Al 0.79 -0.79 -1.70; Cu 1.46 1.46 0.00; Cu -1.46 -1.46 0.00; Al 0.55 -2.43 1.20; Al 2.43 -0.55 1.20; Al -2.43 0.55 -1.20; Al -0.55 2.43 -1.20; Cu -1.52 -1.50 2.44; Cu 1.50 1.52 2.44; Cu 1.52 1.50 -2.44; Cu -1.50 -1.52 -2.44"}, "path": {"about": "These hops can be repeated without end, with any steps between forms that differ by under 0.35 Å, which are taken to have no barrier and aren't listed. Energies here are r²SCAN's with the quicker settings, which can be 0.1 eV or more off, over form A, which is the lowest. A form with no energy wasn't fully relaxed in DFT, and its shape may be a learned potential's.", "forms": {"A": {"energy, eV": 0.0, "form": "The guest lies 1.42 Å from the nearest site, which is one of Al.", "guest's nearest atoms' distances, Å": {"Al": [2.0, 2.11, 2.11, 2.31, 2.38], "Cu": [2.34, 2.34]}}, "B": {"energy, eV": null, "form": "The guest lies 1.51 Å from the nearest site, which is one of Al.", "guest's nearest atoms' distances, Å": {"Al": [2.07, 2.12, 2.12, 2.37, 2.38], "Cu": [2.49, 2.49, 2.5, 2.5]}}}, "hops": [{"from": "A", "to": "B", "in which": "the guest moves 1.24 Å", "top, eV": 0.32}, {"from": "B", "to": "A", "in which": "the guest moves 1.24 Å", "top, eV": 0.32}, {"from": "A", "to": "A", "in which": "the guest moves 1.13 Å", "top, eV": 0.15}]}, "run_times": ["a perfect crystal, relaxed in r²SCAN in VASP, 5 runs (1 to 12 atoms): 50 to 1,471 s each on 32 vCPUs (AMD EPYC, Intel Xeon).", "a perfect crystal, relaxed in PBEsol in VASP, 4 runs (1 to 12 atoms): 27 to 657 s each on 32 vCPUs (AMD EPYC, Intel Xeon).", "a perfect crystal, relaxed in RPBE in VASP, 4 runs (1 to 12 atoms): 27 to 984 s each on 32 vCPUs (AMD EPYC, Intel Xeon).", "a perfect crystal, relaxed in r²SCAN+rVV10 in VASP, 4 runs (1 to 12 atoms): 52 to 1,586 s each on 32 vCPUs (AMD EPYC, Intel Xeon).", "a reference gas, relaxed in r²SCAN in VASP, with its vibrations, 2 runs (2 to 8 atoms): 197 to 926 s each on 16 vCPUs (AMD EPYC).", "a reference gas, relaxed in PBEsol in VASP, with its vibrations, 2 runs (2 to 8 atoms): 195 to 347 s each on 16 vCPUs (AMD EPYC).", "a reference gas, relaxed in RPBE in VASP, with its vibrations, 2 runs (2 to 8 atoms): 90 to 338 s each on 16 vCPUs (AMD EPYC).", "a reference gas, relaxed in r²SCAN+rVV10 in VASP, with its vibrations, 2 runs (2 to 8 atoms): 550 to 2,376 s each on 16 vCPUs (AMD EPYC).", "single points in r²SCAN and r²SCAN+rVV10 in VASP, with Bader charges by critic2, and r²SCAN's levels on the fine mesh, 5 runs (96 to 97 atoms): 1,627 to 2,838 s each on 32 vCPUs (AMD EPYC, Intel Xeon).", "a PBEsol single point in VASP, on the coarse mesh, 5 runs (96 to 97 atoms): 329 to 535 s each on 16 vCPUs (AMD EPYC, Intel Xeon).", "a RPBE single point in VASP, on the coarse mesh, 5 runs (96 to 97 atoms): 535 to 605 s each on 16 vCPUs (AMD EPYC).", "a search for forms and paths with the learned potential PET-MAD-S 1.6, which only proposes structures (97 atoms): 863 s on 8 vCPUs (AMD EPYC).", "a search for forms and paths with the learned potential PET-OMat-S 1.0, which only proposes structures (97 atoms): 366 s on 8 vCPUs (AMD EPYC).", "the choice of the next runs, with any further paths from the learned potential PET-MAD-S 1.6, 4 runs: 2 to 3 s each on 4 vCPUs (AMD EPYC).", "a r²SCAN single point in VASP, to screen a proposed structure, 18 runs (97 atoms): 303 to 966 s each on 16 vCPUs (AMD EPYC, Intel Xeon).", "a r²SCAN relaxation in VASP, with the guest's force constants (97 atoms): 1,185 s on 32 vCPUs (AMD EPYC).", "a r²SCAN search for a saddle in VASP, with the guest's force constants and a descent to its ends, 3 runs (97 atoms): 1,483 to 2,332 s each on 32 vCPUs (AMD EPYC, Intel Xeon).", "PBEsol single points in VASP, with and without spin, 2 runs (97 atoms): 910 to 1,318 s each on 16 vCPUs (AMD EPYC)."]}